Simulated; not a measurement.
{"formula": "Mn3V2O8", "space_group": "Cmce", "property": "Raman spectrum", "method": {"name": "harmonic modes at Γ, from force constants by displacements in r²SCAN+U, and Raman tensors by perturbation theory in PBEsol, with Placzek's formula for a powder's areas at 532 nm and 300 K, off resonance", "program": "The DFT code, with our own scripts for the modes, their symmetries and their areas", "known_error": "In our tests on 11 magnets with a gap, ten of them with a U, half of 62 measured Raman lines were met within 1.2%, and nine in ten within 3.8%."}, "notes": ["Strongest means of largest area. Widths aren't calculated, and a narrow line may stand taller.", "At third order the DFT code takes a magnet only in a GGA without a U, whose gap is usually far too narrow, and the response may then be several times too large. So the lines' areas, the permittivity and any longitudinal frequency are unsettled, and nothing that rests on them counts as a value.", "Only a few kinds of bond are examined in naming a mode's motion, so it may also stretch others.", "Scattering by magnons is left out.", "The remaining notes are on the crystal's structure and ground state.", "A non-collinear magnetic order, of which none was calculated, may be lower.", "In our tests on oxides of divalent Mn or Ni, the gap in r²SCAN with a U was mostly too narrow, by up to 1.8 eV.", "r²SCAN+U can choose the wrong magnetic order, or give one to a crystal that really has none."], "caution": "Some of these results are doubtful; see the notes after them.", "structure": {"cell": {"a": 6.223, "b": 11.736, "c": 8.473}, "sites": [["Mn", "4a", 0, 0, 0], ["Mn", "8e", 0.25, 0.1365, 0.25], ["V", "8f", 0, 0.121, 0.6188], ["O", "8f", 0, 0.0018, 0.7499], ["O", "8f", 0, 0.2466, 0.7235], ["O", "16g", 0.2239, 0.1173, 0.5027]], "relaxed_in": "r²SCAN+U (U = 1.7 eV on Mn and 1 eV on V)", "starting_structure": "a measured one from the Crystallography Open Database"}, "values": {"lines_allowed_by_symmetry": 36, "strongest_line_cm-1": null, "strongest_line_percent_of_area": null, "strongest_line_efficiency_1e-9_per_cm_per_sr": null, "total_efficiency_1e-9_per_cm_per_sr": null, "lines": [{"frequency_cm-1": 108, "symmetry": "Ag", "area_percent_of_strongest": null, "kinetic_energy_and_motion": "Mn 52%, O 25%, V 23%"}, {"frequency_cm-1": 110, "symmetry": "B1g", "area_percent_of_strongest": null, "kinetic_energy_and_motion": "Mn 62%, O 24%"}, {"frequency_cm-1": 123, "symmetry": "B2g", "area_percent_of_strongest": null, "kinetic_energy_and_motion": "Mn 61%, O 20%, V 19%"}, {"frequency_cm-1": 139, "symmetry": "B1g", "area_percent_of_strongest": null, "kinetic_energy_and_motion": "Mn 84%"}, {"frequency_cm-1": 142, "symmetry": "B1g", "area_percent_of_strongest": null, "kinetic_energy_and_motion": "O 54%, V 28%, Mn 18%"}, {"frequency_cm-1": 162, "symmetry": "B3g", "area_percent_of_strongest": null, "kinetic_energy_and_motion": "Mn 60%, V 20%, O 20%"}, {"frequency_cm-1": 163, "symmetry": "B2g", "area_percent_of_strongest": null, "kinetic_energy_and_motion": "O 50%, V 26%, Mn 24%"}, {"frequency_cm-1": 179, "symmetry": "Ag", "area_percent_of_strongest": null, "kinetic_energy_and_motion": "O 49%, V 44%; shifts VO₄ groups"}, {"frequency_cm-1": 193, "symmetry": "B3g", "area_percent_of_strongest": null, "kinetic_energy_and_motion": "V 40%, Mn 33%, O 27%; shifts VO₄ groups"}, {"frequency_cm-1": 209, "symmetry": "B3g", "area_percent_of_strongest": null, "kinetic_energy_and_motion": "O 76%, Mn 17%"}, {"frequency_cm-1": 234, "symmetry": "B2g", "area_percent_of_strongest": null, "kinetic_energy_and_motion": "O 95%; turns VO₄ groups"}, {"frequency_cm-1": 237, "symmetry": "B1g", "area_percent_of_strongest": null, "kinetic_energy_and_motion": "O 96%; turns VO₄ groups"}, {"frequency_cm-1": 239, "symmetry": "B3g", "area_percent_of_strongest": null, "kinetic_energy_and_motion": "V 34%, O 33%, Mn 32%"}, {"frequency_cm-1": 250, "symmetry": "Ag", "area_percent_of_strongest": null, "kinetic_energy_and_motion": "O 63%, V 29%"}, {"frequency_cm-1": 257, "symmetry": "B2g", "area_percent_of_strongest": null, "kinetic_energy_and_motion": "O 83%"}, {"frequency_cm-1": 280, "symmetry": "B1g", "area_percent_of_strongest": null, "kinetic_energy_and_motion": "O 80%, Mn 18%; stretches Mn–O"}, {"frequency_cm-1": 284, "symmetry": "Ag", "area_percent_of_strongest": null, "kinetic_energy_and_motion": "O 55%, Mn 30%; stretches Mn–O"}, {"frequency_cm-1": 302, "symmetry": "B3g", "area_percent_of_strongest": null, "kinetic_energy_and_motion": "Mn 47%, O 37%, V 16%; stretches Mn–O"}, {"frequency_cm-1": 321, "symmetry": "Ag", "area_percent_of_strongest": null, "kinetic_energy_and_motion": "O 99%; bends VO₄ groups"}, {"frequency_cm-1": 333, "symmetry": "B1g", "area_percent_of_strongest": null, "kinetic_energy_and_motion": "O 85%; bends VO₄ groups"}, {"frequency_cm-1": 348, "symmetry": "B3g", "area_percent_of_strongest": null, "kinetic_energy_and_motion": "O 95%; bends VO₄ groups"}, {"frequency_cm-1": 378, "symmetry": "B3g", "area_percent_of_strongest": null, "kinetic_energy_and_motion": "O 90%; bends VO₄ groups"}, {"frequency_cm-1": 388, "symmetry": "Ag", "area_percent_of_strongest": null, "kinetic_energy_and_motion": "O 96%; bends VO₄ groups"}, {"frequency_cm-1": 398, "symmetry": "B1g", "area_percent_of_strongest": null, "kinetic_energy_and_motion": "O 89%; bends VO₄ groups"}, {"frequency_cm-1": 412, "symmetry": "B2g", "area_percent_of_strongest": null, "kinetic_energy_and_motion": "O 92%; bends VO₄ groups"}, {"frequency_cm-1": 431, "symmetry": "B3g", "area_percent_of_strongest": null, "kinetic_energy_and_motion": "O 89%; bends VO₄ groups"}, {"frequency_cm-1": 432, "symmetry": "Ag", "area_percent_of_strongest": null, "kinetic_energy_and_motion": "O 91%; bends VO₄ groups"}, {"frequency_cm-1": 438, "symmetry": "B2g", "area_percent_of_strongest": null, "kinetic_energy_and_motion": "O 96%; bends VO₄ groups"}, {"frequency_cm-1": 658, "symmetry": "Ag", "area_percent_of_strongest": null, "kinetic_energy_and_motion": "O 63%, V 37%; stretches V–O antisymmetrically"}, {"frequency_cm-1": 696, "symmetry": "B3g", "area_percent_of_strongest": null, "kinetic_energy_and_motion": "O 77%, V 22%; stretches V–O"}, {"frequency_cm-1": 767, "symmetry": "B1g", "area_percent_of_strongest": null, "kinetic_energy_and_motion": "O 64%, V 36%; stretches V–O antisymmetrically"}, {"frequency_cm-1": 787, "symmetry": "B2g", "area_percent_of_strongest": null, "kinetic_energy_and_motion": "O 63%, V 37%; stretches V–O antisymmetrically"}, {"frequency_cm-1": 787, "symmetry": "Ag", "area_percent_of_strongest": null, "kinetic_energy_and_motion": "O 65%, V 35%; stretches V–O antisymmetrically"}, {"frequency_cm-1": 809, "symmetry": "B3g", "area_percent_of_strongest": null, "kinetic_energy_and_motion": "O 74%, V 26%; stretches V–O antisymmetrically"}, {"frequency_cm-1": 815, "symmetry": "Ag", "area_percent_of_strongest": null, "kinetic_energy_and_motion": "O 95%; stretches V–O"}, {"frequency_cm-1": 827, "symmetry": "B3g", "area_percent_of_strongest": null, "kinetic_energy_and_motion": "O 83%, V 17%; stretches V–O"}], "optical_modes_by_where_symmetry_allows_them": {"Raman": "10Ag + 8B1g + 7B2g + 11B3g", "infrared": "12B1u + 11B2u + 8B3u", "neither Raman nor infrared": "8Au"}, "mean_electronic_permittivity_in_PBEsol": null}, "ground_state": {"method": "r²SCAN+U", "program": "dft", "energy_above_hull_meV_per_atom": 0, "magnetic_order": "ferrimagnetic", "kind_of_order_is_decided_in_this_method": false}, "notes_on_the_results": {"notes": ["By the unsettled areas, the line of largest area, at 815 cm⁻¹ and of symmetry Ag, has an efficiency of 34467 × 10⁻⁹ per cm and steradian, and 63% of the area of all the lines. Together, they have 54516 × 10⁻⁹ per cm and steradian.", "In the vibration at 815 cm⁻¹, with the largest move of an atom taken as 0.1 Å, the first-order changes of length include +0.02 to +0.11 Å for V–O (1.71 to 1.79 Å long, and changing most at 1.72) and −0.06 to −0.02 Å for Mn–O (2.09 to 2.25 Å long, and changing most at 2.09).", "For the three strongest lines by the unsettled areas, the sites with at least 15% of the kinetic energy are: O3 (45%) and O2 (43%) in the Ag line at 815 cm⁻¹; O1 (59%) and V (37%) in the Ag line at 658 cm⁻¹; V (35%), O3 (34%) and O2 (30%) in the Ag line at 787 cm⁻¹. An element's sites are numbered in the structure's order.", "With a least direct gap of only 1.11 eV in PBEsol, the Raman strengths are rough, and in our test a gap of 1.2 eV gave ZnO the wrong strongest line. They grow fast as a gap narrows, so any error in the gap shows in them, and a laser of 2.33 eV that is near the real gap, or above it, gives other strengths, by resonance.", "A separate calculation of its harmonic spectrum, by frozen waves, found no imaginary mode at its own wavevectors.", "The remaining notes are on the crystal's structure and ground state.", "The magnetic order is undecided, since the lowest states are too close to rank with confidence.", "The gap depends on the order: in r²SCAN+U and on the same k-points, another state, with opposed spins and no net moment, has a gap that is 0.27 eV wider."]}, "run_times": {"this_property": ["r²SCAN+U finite-difference Γ-point phonons with their ground state (26 atoms, 72 k-points, spin-polarised): 13 min on 16 vCPUs (AMD EPYC).", "PBEsol single point, 2 runs (26 atoms, 36 k-points, spin-polarised): 16 to 18 s each on 4 vCPUs (AMD EPYC).", "PBEsol single point (26 atoms, 144 k-points, spin-polarised): 8 s on 16 vCPUs (AMD EPYC).", "PBEsol DFPT Raman tensors and χ⁽²⁾ with their ground state (26 atoms, 48 k-points, 384-point k-mesh for the field's response in a reduced basis, spin-polarised): 68 min on 32 vCPUs (AMD EPYC).", "PBEsol single point with band energies, 2 runs (26 atoms, 144 k-points, spin-polarised): 16 s (bands at 8 k-points) and 31 s (bands at 98 k-points) on 16 vCPUs (AMD EPYC).", "Together these used 40 vCPU-hours."]}}